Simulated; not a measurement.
{"formula": "Ca6Ag16N", "space_group": "Im-3m", "property": "surface energy and work function", "of": {"face": "(1 0 0)", "terminations": ["4 Ag, with Ca2Ag4 at 0.95 Å beneath it as cut", "Ca4Ag4N, with 4 Ag at 1.50 Å beneath it as cut"]}, "method": {"name": "r²SCAN on a slab", "program": "dft", "known_error": "In our r²SCAN tests, work functions were 0.2 eV too low on average and up to 0.7 (37 faces of 16 crystals), and five elements' mean surface energies within 21% of measurement; compounds' are untested."}, "notes": ["The surface stress is rough: in our test on one face of a metal, it went from 0.8 to 1.9 N/m with the mesh and the thickness.", "The cut breaks 25.1 Ca–Ag (3.20 to 3.51 Å), 16.7 Ag–Ag (2.79 to 3.00 Å) and 1.0 Ca–N (2.50 Å) bonds per nm², for the two new faces together.", "The slab's two sides differ, so its energy and stress are their means, and any pair of numbers is in the order of the terminations.", "The slab is bare and stoichiometric. A learned potential (PET-OMat) chose its cut and starting positions, from which r²SCAN relaxed it, with its middle held. A reconstruction may have been missed, and no other thickness was tried."], "values": {"mean_surface_energy_J_per_m2": 0.83, "work_function_eV": [3.59, 3.1], "mean_tensile_surface_stress_averaged_over_directions_N_per_m": 0.5, "outer_atoms_move_out_from_slab_middle_A": [{"Ag": -0.2}, {"Ag": 0.03, "Ca": -0.16, "N": -0.34}]}, "structure": {"cell": {"a": 9.782}, "sites": [["Ca", "12e", 0.2553, 0, 0], ["Ag", "8c", 0.25, 0.25, 0.25], ["Ag", "24h", 0, 0.3467, 0.3467], ["N", "2a", 0, 0, 0]], "relaxed_in": "r²SCAN", "starting_structure": "a measured one from the Crystallography Open Database", "slab": {"atoms": 69, "thickness_A": 14.7, "surface_cell": {"a": 9.78, "b": 9.78, "gamma": 90.0}}}, "ground_state": {"method": "r²SCAN", "program": "dft", "energy_above_hull_meV_per_atom": 0, "magnetic_order": "none"}, "notes_on_the_results": {"notes": ["Another cut of this face gives 0.86 J/m², as the mean of its two sides.", "Another cut of this face gives 0.94 J/m²."]}, "run_times": {"this_property": ["The learned potential PET-OMat, first guess at the structure, which DFT may not use (23 atoms): 10 s on 4 vCPUs (AMD EPYC).", "The learned potential PET-OMat, screening and relaxations of candidate slabs, 4 runs: from 37 s (at most 112 atoms, 1 face) to 2.3 min (at most 112 atoms, 6 faces) on 16 vCPUs, summing to 4.6 min.", "r²SCAN relaxation in a fixed cell, 9 runs (cell with vacuum, 4 steps): from 54 s (46 atoms, 25 k-points) to 4.1 min (69 atoms, 15 k-points) on 16 vCPUs (AMD EPYC), summing to 18 min.", "r²SCAN single point, 12 runs: from 60 s (23 atoms, 504 k-points) to 4.2 min (69 atoms, 28 k-points, cell with vacuum) on 16 vCPUs (AMD EPYC), summing to 29 min.", "Together these used 14 vCPU-hours.", "These runs were for 9 cuts of its faces together."]}}